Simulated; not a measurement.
{"formula": "ScTiNb", "space_group": "P4/nmm", "property": "electric field gradients and quadrupole couplings", "method": {"name": "r²SCAN", "program": "dft", "known_error": "In our tests on 74 crystals, none a known magnet or with a U, 83 quadrupole couplings lay typically 10% from the measured ones, but small ones can be far off, and in four salts with nearly degenerate d orbitals Fe's Mössbauer splittings were mostly 1.6 to 3 times too large."}, "notes": ["The gradients are for atoms at rest. Vzz is the tensor's principal value of largest size. A coupling is the size of eQVzz/h, for the isotope's tabulated quadrupole moment Q (Stone, IAEA, INDC(NDS)-0833, 2021).", "The gradients are those of the magnetic state, whose order, uneven filling of the orbitals or slight distortion can give a site a gradient or an asymmetry that the structure's symmetry forbids. Where it makes a site's atoms differ, the largest is given. An NQR line leaves out the hyperfine field of that order, which would split it.", "The remaining notes are on the crystal's structure and ground state.", "r²SCAN can give a metal moments that are too large, or that the real one lacks, and can choose the wrong order."], "caution": "Some of these results are doubtful; see the notes after them.", "structure": {"origin_choice": 2, "cell": {"a": 3.35, "c": 10.865}, "sites": [["Sc", "2c", 0.25, 0.25, 0.1123], ["Ti", "2c", 0.25, 0.25, 0.713], ["Nb", "2c", 0.25, 0.25, 0.4274]], "relaxed_in": "r²SCAN", "starting_structure": "a calculated one from the Alexandria database"}, "values": {"sites": {"Sc": {"Vzz_1e21_V_per_m2": -1.22, "asymmetry": 0.09, "isotope": "45Sc", "quadrupole_coupling_size_MHz": 6.49, "highest_NQR_line_MHz": 1.39}, "Ti": {"Vzz_1e21_V_per_m2": 1.64, "asymmetry": 0.21, "isotope": "49Ti", "quadrupole_coupling_size_MHz": 9.77, "highest_NQR_line_MHz": 2.08}, "Nb": {"Vzz_1e21_V_per_m2": 2.74, "asymmetry": 0.13, "Vzz_axis": "along c (towards a neighbouring Ti)", "isotope": "93Nb", "quadrupole_coupling_size_MHz": 21.2, "highest_NQR_line_MHz": 3.52}}}, "ground_state": {"method": "r²SCAN", "program": "dft", "energy_above_hull_meV_per_atom": 62, "magnetic_order": "antiferromagnetic"}, "notes_on_the_results": {"notes": ["By Löwdin's projections, Nb's d orbitals hold 4.51 electrons, and dxy + dx²−y² − (dxz + dyz)/2 − dz² is +0.04, with z along the axis of Vzz. These counts move charge from anions to cations, so they compare only between sites with like neighbours, and to about 0.03 electron. A positive imbalance makes Vzz more positive, but uneven p orbitals, which aren't counted, often outweigh it.", "At Sc and Ti, a coarser mesh of k-points may change the gradient by up to a quarter, or by 0.04 × 10²¹ V/m² where it is small.", "The remaining notes are on the crystal's structure and ground state.", "In its magnetic order, a distortion strains the crystal by up to 0.4%, which is averaged out in the structure that is given."]}, "run_times": {"this_property": ["r²SCAN single point with electric field gradients, 2 runs (12 atoms, spin-polarised): 28 s (384 k-points) and 50 s (840 k-points) on 16 vCPUs (AMD EPYC).", "r²SCAN single point (12 atoms, 384 k-points, spin-polarised): 33 s on 16 vCPUs (AMD EPYC).", "Together these used 30 vCPU-minutes."]}}